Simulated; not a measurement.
{"formula": "C9H11NOS", "space_group": "P-1", "property": "effective masses", "method": {"name": "r²SCAN+rVV10 without spin–orbit coupling or phonons, as the bare bands' conductivity masses, averaged over each edge's carriers at 300 K", "program": "The DFT code and BoltzTraP2 26.3.1"}, "notes": ["A carrier's mass is the harmonic mean over directions.", "The distance to the next band is the least at one k-point, among the states within 0.1 eV of the edge.", "A density-of-states mass gives the effective density of states at 300 K, and can lie under the conductivity mass where a band isn't parabolic.", "Values are capped at 50 mₑ. A heavier mass is only rough, and the interpolation's noise can make it far too light.", "Coordinates of k are in the reciprocal axes of the conventional cell.", "The remaining notes are on the crystal's structure and ground state.", "In a crystal of molecules, the gap in r²SCAN+rVV10 was typically 35 to 45% narrower than by G₀W₀ in our tests."], "structure": {"cell": {"a": 5.855, "b": 7.816, "c": 9.953, "alpha": 102.03, "beta": 93.68, "gamma": 104.3}, "sites": [["C", "2i", 0.0509, 0.3805, 0.1608], ["C", "2i", 0.0542, 0.1256, 0.2844], ["C", "2i", 0.077, 0.3244, 0.2989], ["C", "2i", 0.1223, 0.9764, 0.6629], ["C", "2i", 0.2234, 0.0372, 0.2162], ["C", "2i", 0.2695, 0.3962, 0.0842], ["C", "2i", 0.3445, 0.2218, 0.0398], ["C", "2i", 0.3967, 0.2357, 0.5817], ["C", "2i", 0.427, 0.1473, 0.1606], ["H", "2i", 0.0142, 0.5133, 0.1827], ["H", "2i", 0.0572, 0.6389, 0.6378], ["H", "2i", 0.1029, 0.7146, 0.9071], ["H", "2i", 0.1988, 0.1174, 0.9719], ["H", "2i", 0.2491, 0.4032, 0.3569], ["H", "2i", 0.2487, 0.9176, 0.6078], ["H", "2i", 0.2355, 0.4461, -0.0079], ["H", "2i", 0.4188, 0.5002, 0.1497], ["H", "2i", 0.4913, 0.2462, 0.9775], ["H", "2i", 0.5287, 0.2608, 0.2441], ["H", "2i", 0.4583, 0.9402, 0.8723], ["O", "2i", 0.1924, 0.872, 0.2032], ["N", "2i", 0.4464, 0.7337, 0.483], ["S", "2i", 0.1614, 0.2087, 0.675]], "relaxed_in": "r²SCAN+rVV10", "starting_structure": "a measured one from the Crystallography Open Database"}, "values": {"electron_mass_mₑ": "over 50", "electron_masses_by_direction_mₑ": {"at 17° from c": 38, "at 30° from [111]": "over 50", "at 14° from [1−10]": "over 50"}, "electron_density_of_states_mass_mₑ": 20, "effective_density_of_conduction_states_at_300_K_per_cm3": 2.2e+21, "conduction_bottom_at": "zone-boundary point k = (0.5, −0.5, 0.5)", "distance_to_the_next_conduction_band_eV": 0.06, "hole_mass_mₑ": 7.7, "hole_masses_by_direction_mₑ": {"at 8° from the normal to the bc plane": 5.7, "at 19° from [01−1]": 8.1, "at 8° from [011]": 11}, "hole_density_of_states_mass_mₑ": 5.3, "effective_density_of_valence_states_at_300_K_per_cm3": 3e+20, "valence_top_at": "zone-boundary point k = (0.5, 0, 0)", "distance_to_the_next_valence_band_eV": 0.12}, "ground_state": {"method": "r²SCAN+rVV10", "program": "dft", "energy_above_hull_meV_per_atom": 218, "magnetic_order": "none"}, "notes_on_the_results": {"notes": ["Electrons, whose edge lies at the zone-boundary point k = (0.5, −0.5, 0.5): 37.8 mₑ at 17° from c, 66 at 30° from [111] and 140 at 14° from [1−10], with a harmonic mean of 61. Their density-of-states mass, with all bands and valleys, is 19.8 mₑ. At the edge's own wavevector, the next band lies 0.16 eV higher. Among the states within 0.1 eV of the edge, that vertical distance falls to about 0.06 eV.", "The remaining notes are on the crystal's structure and ground state.", "Its volume ends 8% smaller than in the measured structure from which it began. The calculation leaves out thermal and zero-point expansion."], "on_the_method": {"known_error": "We have no test on crystals of molecules or on bands as narrow as its electrons' and holes', whose masses depend strongly on the functional, and whose real carriers often hop as small polarons."}}, "run_times": {"this_property": ["r²SCAN+rVV10 single point with band energies, 5 runs (46 atoms, 24 k-points): from 11 s (bands at 71 k-points) to 66 s (bands at 320 k-points) on 16 vCPUs, summing to 2.6 min.", "BoltzTraP2, band interpolation and Boltzmann transport (46 atoms, 6 bands, 301 irreducible k-points): 3 s on 4 vCPUs (AMD EPYC).", "Together these used 43 vCPU-minutes."]}}